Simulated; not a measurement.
{"formula": "Ti3NbAl2N2", "space_group": "P3m1", "property": "relaxed structure and formation energy", "method": {"name": "r²SCAN", "program": "dft", "known_error": "On compounds other than oxides and halides in our tests, it missed measured formation enthalpies by 0.06 eV per atom and volumes by 1.6% on average. Its competing phases and elements may have used any of our builds. Put on one zero, their energies agreed within 0.13 meV per atom in nine of ten, but about one magnetic run in fifty ended in another state."}, "notes": ["A learned potential took the relaxation's first steps, and DFT finished it. No distortion of lower symmetry was looked for, except any that an order of spins or orbitals brings, so the crystal may be unstable against one.", "The hull is built from a list of measured and predicted phases of these elements, in the same method. Most of those were relaxed by a learned potential and then loosely by DFT, which in a few left the potential's cell as it was.", "In our tests the cohesive energies of 22 transition metals missed by 0.4 eV per atom on average, and a compound carries its elements' errors in proportion.", "The states at the Fermi level are averaged over about 0.1 eV.", "A label such as Ti1 counts that element's sites, in the structure's order.", "The formation energy is relative to ω-Ti (lower in r²SCAN than its usual form), bcc Nb, fcc Al and N₂ molecules.", "Our list of phases has no other structure of this formula, so none was compared."], "structure": {"cell": {"a": 2.988, "c": 13.783}, "sites": [["Ti", "1a", 0, 0, 0], ["Ti", "1a", 0, 0, 0.3245], ["Ti", "1b", "1/3", "2/3", 0.4936], ["Nb", "1b", "1/3", "2/3", 0.8212], ["Al", "1a", 0, 0, 0.6562], ["Al", "1b", "1/3", "2/3", 0.1619], ["N", "1c", "2/3", "1/3", 0.4088], ["N", "1c", "2/3", "1/3", 0.9189]], "relaxed_in": "r²SCAN", "before_relaxation": {"source": "a calculated one from the Open Quantum Materials Database", "space_group": "P3m1", "cell": {"a": 3.009, "c": 13.745}, "sites": [["Ti", "1a", 0, 0, 0], ["Ti", "1a", 0, 0, 0.3237], ["Ti", "1b", "1/3", "2/3", 0.4929], ["Nb", "1b", "1/3", "2/3", 0.8203], ["Al", "1a", 0, 0, 0.6547], ["Al", "1b", "1/3", "2/3", 0.1612], ["N", "1c", "2/3", "1/3", 0.4081], ["N", "1c", "2/3", "1/3", 0.9181]]}}, "values": {"formation_energy_eV_per_atom": -1.18, "energy_above_hull_meV_per_atom": 62, "cohesive_energy_eV_per_atom": 5.84, "band_gap_eV": 0.0, "states_at_fermi_level_per_eV_per_atom": 0.44, "unenhanced_sommerfeld_coefficient_mJ_per_K2_per_mol_of_atoms": 1.04, "density_g_per_cm3": 4.96, "volume_Å3_per_atom": 13.32, "magnetic_order": "none", "dimensions_of_bonding": 3, "is_polar": true, "nearest_neighbours_Å": {"Ti–N": 2.06, "Nb–N": 2.19, "Ti–Al": 2.82}, "neighbours": {"Ti1": "3 N at 2.06 Å, 3 Al at 2.82 Å, 6 Ti at 2.99 Å and 3 Nb at 3.01 Å", "Ti2 and Ti3": "3 N at 2.08 Å, 3 Al at 2.83 Å and 9 Ti at 2.90 to 2.99 Å", "Nb": "3 N at 2.19 Å, 3 Al at 2.85 Å, 6 Nb at 2.99 Å and 3 Ti at 3.01 Å", "Al1": "3 Ti at 2.83 Å, 3 Nb at 2.85 Å and 6 Al at 2.99 Å [anticuboctahedron]", "Al2": "6 Ti (3 at 2.82 and 3 at 2.83 Å) and 6 Al at 2.99 Å [anticuboctahedron]", "N1": "6 Ti at 2.08 Å [NTi₆ octahedron]", "N2": "3 Ti at 2.06 Å and 3 Nb at 2.19 Å [NTi₃Nb₃ octahedron, angles 86 to 93°]"}, "lowest_mixture_of_other_formulas": [{"formula": "AlTi4N3", "space_group": "P6_3/mmc", "share_of_atoms": 0.5, "formation_energy_eV_per_atom": -1.639, "structure_is_from": "the Materials Project"}, {"formula": "Ti2AlN", "space_group": "P6_3/mmc", "share_of_atoms": 0.25, "formation_energy_eV_per_atom": -1.288, "structure_is_from": "the Materials Project"}, {"formula": "Nb2Al", "space_group": "P4_2/mnm", "share_of_atoms": 0.15, "formation_energy_eV_per_atom": -0.349, "structure_is_from": "the Materials Project"}, {"formula": "NbAl3", "space_group": "I4/mmm", "share_of_atoms": 0.1, "formation_energy_eV_per_atom": -0.481, "structure_is_from": "the Materials Project"}], "energy_above_that_mixture_meV_per_atom": 62}, "notes_on_the_results": {"notes": ["Through its 3 N, Ti1 shares edges with 3 Nb, and corners with 6 Ti (Ti–N–Ti 93°) and 3 Nb. Through their 3 N, Ti2 and Ti3 each share edges with 3 Ti, and corners with 9 Ti (Ti–N–Ti 92 to 180°). Through its 3 N, Nb shares edges with 3 Ti, and corners with 3 Ti and 6 Nb (Nb–N–Nb 86°). That count leaves out Al.", "No lower state came from starting with parallel or opposed spins. The first, coarse run had moments, which died in the relaxation."]}, "run_times": {"relaxation_and_ground_state": ["The learned potential PET-MAD, first guess at the structure, which DFT may not use (8 atoms): 10 s on 4 vCPUs (Intel Xeon).", "r²SCAN single point, 9 runs (8 atoms): from 6 s (288 k-points, light settings) to 27 s (972 k-points) on 4 vCPUs, summing to 2.5 min.", "r²SCAN single point, 2 runs (16 atoms, 144 k-points, spin-polarised, light settings): 20 to 25 s each on 16 vCPUs (Intel Xeon).", "r²SCAN relaxation, 2 runs (8 atoms, 432 k-points, spin-polarised, 5 steps): 15 to 20 s each on 16 vCPUs (Intel Xeon).", "r²SCAN single point with band energies (8 atoms, 441 k-points, bands at 259 k-points): 17 s on 16 vCPUs (Intel Xeon).", "Together these used 37 vCPU-minutes."]}}